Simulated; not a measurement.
{"formula": "Ca8Ag2Bi", "space_group": "C2/m", "property": "electric field gradients and quadrupole couplings", "method": {"name": "r²SCAN", "program": "dft", "known_error": "In our tests on 74 crystals, 83 quadrupole couplings of various elements lay typically 10% from the measured ones, and within 25% four times in five, though small ones can be far off."}, "notes": ["The gradients are for atoms at rest. Vzz is the tensor's principal value of largest size. A coupling is the size of eQVzz/h, for the isotope's tabulated quadrupole moment Q (Stone, IAEA, INDC(NDS)-0833, 2021, and for Bi arXiv:2503.19488). A site's number counts its element's sites in the structure's order. The gradients are calculated with harder PAW data than usual, which can change the gradients at elements other than Bi by about a tenth.", "Spin–orbit coupling is left out, which can move the gradients at and beside Bi. In our tests it moved some heavy elements' by next to nothing, and Bi's in Bi₂Se₃ by over half."], "caution": "Some of these results are doubtful; see the notes after them.", "structure": {"cell": {"a": 9.449, "b": 14.168, "c": 5.746, "beta": 104.97}, "sites": [["Ca", "4g", 0, 0.2375, 0], ["Ca", "4i", 0.3803, 0, 0.1941], ["Ca", "8j", 0.2013, 0.1307, 0.5913], ["Ag", "4h", 0, 0.3135, 0.5], ["Bi", "2a", 0, 0, 0]], "relaxed_in": "r²SCAN", "starting_structure": "a calculated one from the Alexandria database"}, "values": {"sites": {"Ca1": {"Vzz_1e21_V_per_m2": 2.37, "asymmetry": 0.48, "isotope": "43Ca", "quadrupole_coupling_size_MHz": 2.34, "highest_NQR_line_MHz": 0.489}, "Ca2": {"Vzz_1e21_V_per_m2": 1.87, "asymmetry": 0.33, "isotope": "43Ca", "quadrupole_coupling_size_MHz": 1.84, "highest_NQR_line_MHz": 0.39}, "Ca3": {"Vzz_1e21_V_per_m2": -3.01, "asymmetry": 0.53, "isotope": "43Ca", "quadrupole_coupling_size_MHz": 2.97, "highest_NQR_line_MHz": 0.618}, "Ag": {"Vzz_1e21_V_per_m2": 3.92, "asymmetry": 0.68}, "Bi": {"Vzz_1e21_V_per_m2": 32.0, "asymmetry": 0.55, "Vzz_axis": "along c", "isotope": "209Bi", "quadrupole_coupling_size_MHz": 326, "highest_NQR_line_MHz": 53.0}}}, "ground_state": {"method": "r²SCAN", "program": "dft", "energy_above_hull_meV_per_atom": 105, "magnetic_order": "none"}, "notes_on_the_results": {"notes": ["By Löwdin's projections, Bi's p orbital along the axis of Vzz holds 1.34 electrons, and the two across it 1.43 each on average. These counts move charge from anions to cations, so they compare only between sites with like neighbours, and to about 0.03 electron. In our tests an imbalance of under 0.2 electron followed the gradient poorly.", "At Ca1, Ca2, Ca3 and Ag, a coarser mesh of k-points may change the gradient by up to a quarter, or by 0.04 × 10²¹ V/m² where it is small."]}, "run_times": {"this_property": ["r²SCAN single point with electric field gradients, 2 runs (11 atoms, 800 eV cutoff): 38 s (270 k-points) and 1.8 min (588 k-points) on 16 vCPUs.", "r²SCAN single point (11 atoms, 270 k-points): 27 s on 16 vCPUs (Intel Xeon).", "Together these used 45 vCPU-minutes."]}}